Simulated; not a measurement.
{"reaction": "[Y(SiH3)3]2 → 2 Y(SiH3)3", "what": "Splitting the dimer of tris(silyl)yttrium, in the gas", "ligands": {"SiH3": "silyl"}, "about": "Each species is calculated as one uncharged molecule in vacuum, in its lowest form found, whatever its form in a real solid, liquid or vapour. Molecules are chosen to fill series, and some have never been made.", "series": ["Splitting the dimer of M(SiH3)3, in the gas", "Splitting the dimer of YZ3, in the gas"], "method": {"program": "The DFT code, in Gaussian basis sets, with all electrons and scalar relativity (X2C).", "structures": "Shapes, conformers and spins were searched with the learned potential OrbMol-v2. The lowest few of each spin were then relaxed in PBE0-D3(BJ), which also gave the harmonic vibrations. That used x2c-TZVPPall on C and H, and the energies' basis on other atoms.", "energies": "Single points on those structures, each with a search for lower electronic states, in x2c-TZVPPall (quadruple zeta from K on) with added diffuse functions, and with no counterpoise correction. Open shells are unrestricted, and so is a singlet where that lowers it. Each species has the spin that is lowest in ωB97M-V, which is the main method. ωB97M(2) is a double hybrid.", "CCSD(T)": "On restricted Hartree–Fock orbitals, in x2c-TZVPPall, plus MP2's change on going to x2c-QZVPPall with added diffuse functions. Hf to Hg instead have cc-pwCVTZ-PP and cc-pwCVQZ-PP, with core potentials. The valence is correlated, with any shells just under it, and the rest is frozen. It isn't extrapolated to a complete basis.", "thermal_terms": "An ideal gas at 1 bar, of rigid rotors with PBE0-D3(BJ)'s unscaled harmonic vibrations. The entropy of modes under about 100 cm⁻¹ is damped by Grimme's formula. Only one conformer counts, so entropies and free energies of floppy molecules are rough. All the methods share these terms, and the spin–orbit shift.", "charges_and_bond_orders": "Intrinsic charges and spin populations come from the DFT code's own form of intrinsic atomic orbitals, and bond orders are Wiberg–Mayer indices in similar orbitals.", "spin_orbit_coupling": "Its shift is that of self-consistent two-component PBE0, in a triple-zeta basis with spin–orbit core potentials on heavy atoms. A light degenerate radical has its first-order lowering instead, and a free F, Cl or Br atom has its hydride's shift plus that lowering (an atom's from the DFT code's built-in PBE atom)."}, "check_against_measurements": "This reaction counts as unchecked, as the check had too few cases like it. On 20 measured enthalpies of splitting dimers (halides of Li, Na, K, Al, Ga, In, Sn and Fe, and Al2Me6), ωB97M-V is off by a mean of 5 kJ/mol (3.1%), and passes the marks that were set beforehand.", "check_of_the_search": "Of 139 random reactions that were searched again, with 2.5 times the effort and other random starts, 0 of 263 species and 2 of 32 saddles came out over 4 kJ/mol lower. The largest fall in a barrier was 41 kJ/mol (13%). The reaction enthalpies moved by a mean of 0.1 kJ/mol (0.04%). That leaves out 1 whose repeat hadn't ended.", "products_less_reactants": {"enthalpy_at_298_K_kJ_per_mol": {"ωB97M-V": 359.6, "PBE0-D3(BJ)": 374.3, "r²SCAN-D4": 369.5, "ωB97M(2)": 369.0, "CCSD(T)": 365.2}, "agreement": "The 5 values agree on its sign. They span 15 kJ/mol, or 4% of ωB97M-V's.", "its_parts_kJ_per_mol": {"ωB97M-V electronic energy": 369.5, "spin–orbit shift": -0.1, "PBE0-D3(BJ) zero-point energy": -17.2, "heating to 298 K": 7.4}, "PBE0-D3(BJ)_entropy_at_298_K_J_per_mol_K": 268, "ωB97M-V_Gibbs_energy_at_1_bar_kJ_per_mol": {"298 K": 280, "500 K": 229, "700 K": 179}, "D3(BJ)_dispersion's_part_of_PBE0's_value_kJ_per_mol": 40.4}, "ceilings_on_the_rate": {"method": "A rough ceiling, as no path was searched: the equilibrium constant, times the rate at which the two products would rejoin if every collision of hard spheres 5 Å across did so, and at most kT/h. A barrier to rejoining, a change of spin or the need to line up makes the real rate lower, perhaps by powers of ten. It's the forward rate alone, in the high-pressure limit, so a small molecule at a reactor's pressure can be far slower, and a surface far faster. The rates aren't checked against measurements, and an error of 10 kJ/mol changes one 8-fold at 300 °C. The methods share their entropies, whose error can be tenfold too, and isn't in the spread.", "200 °C": {"log10_of_the_rate_per_s": {"ωB97M-V": -16.7, "PBE0-D3(BJ)": -18.3, "r²SCAN-D4": -17.8, "ωB97M(2)": -17.7, "CCSD(T)": -17.3}, "spread_across_methods_in_powers_of_ten": 1.6, "in_ωB97M-V": {"set_by": "the products' parting", "ΔH_kJ_per_mol": 359, "log10_of_the_prefactor_of_exp(−ΔH/RT)_per_s": 23.0}}, "300 °C": {"log10_of_the_rate_per_s": {"ωB97M-V": -9.9, "PBE0-D3(BJ)": -11.2, "r²SCAN-D4": -10.8, "ωB97M(2)": -10.8, "CCSD(T)": -10.4}, "spread_across_methods_in_powers_of_ten": 1.3, "in_ωB97M-V": {"set_by": "the products' parting", "ΔH_kJ_per_mol": 358, "log10_of_the_prefactor_of_exp(−ΔH/RT)_per_s": 22.7}}, "400 °C": {"log10_of_the_rate_per_s": {"ωB97M-V": -5.2, "PBE0-D3(BJ)": -6.3, "r²SCAN-D4": -6.0, "ωB97M(2)": -5.9, "CCSD(T)": -5.6}, "spread_across_methods_in_powers_of_ten": 1.1, "in_ωB97M-V": {"set_by": "the products' parting", "ΔH_kJ_per_mol": 357, "log10_of_the_prefactor_of_exp(−ΔH/RT)_per_s": 22.5}}}, "species": [{"species": "[Y(SiH3)3]2", "name": "tris(silyl)yttrium dimer", "formula": "H18Si6Y2", "spin": "singlet", "starts_relaxed": {"by the learned potential": 56, "by DFT, until clearly higher": 3}, "in_PBE0-D3(BJ)": {"bonds_to_the_centre": [{"ligand": "SiH3", "count": 4, "binds": "bridging", "distances_Å": {"Y–Si": [2.976, 2.986]}, "sum_of_those_bonds'_orders": 0.92, "ligand's_intrinsic_charge_e": -0.24}, {"ligand": "SiH3", "count": 2, "distances_Å": {"Y–Si": 2.891}, "bond_order": 0.79, "relaxed_force_constant_N_per_m": 86, "ligand's_intrinsic_charge_e": -0.38}], "angles_degrees": {"Si–Y–Si": [73, 74, 115, 116, 122, 123]}, "distance_between_the_centres_Å": 3.176, "bond_order_between_the_centres": 0.28, "centre's_charge_e": {"intrinsic": 0.86, "Bader": 1.78}, "dipole_moment_D": 0.11, "highest_filled_level_eV": -6.47, "orbital_gap_eV": 3.27, "zero_point_energy_kJ_per_mol": 375.0, "entropy_at_298_K_J_per_mol_K": 661, "strongest_harmonic_infrared_bands_[cm⁻¹,km/mol]": [[831, 933], [909, 611], [1926, 437], [2140, 404], [2192, 365]], "atoms_Å": "Y 0.000 0.000 0.000; Si -1.603 1.911 -1.640; H -1.427 1.736 -3.166; H -1.266 3.358 -1.502; H -3.087 1.795 -1.532; Si 0.099 -0.020 -6.067; H 1.228 -0.781 -6.693; H -1.139 -0.638 -6.651; H 0.169 1.341 -6.693; Si 1.676 -1.921 -1.549; H 3.154 -1.806 -1.381; H 1.328 -3.365 -1.409; H 1.564 -1.762 -3.082; Y 0.075 -0.008 -3.175; Si -0.075 -0.019 2.892; H -0.536 -1.315 3.490; H -1.002 1.011 3.468; H 1.244 0.250 3.554; Si -1.892 -1.628 -1.622; H -1.787 -3.111 -1.742; H -3.329 -1.273 -1.808; H -1.769 -1.470 -0.089; Si 1.940 1.652 -1.539; H 1.817 3.131 -1.694; H 3.393 1.323 -1.628; H 1.725 1.520 -0.014"}}, {"species": "Y(SiH3)3", "name": "tris(silyl)yttrium", "formula": "H9Si3Y", "spin": "singlet", "starts_relaxed": {"by the learned potential": 16, "by DFT, until clearly higher": 3}, "in_PBE0-D3(BJ)": {"bonds_to_the_centre": [{"ligand": "SiH3", "count": 3, "distances_Å": {"Y–Si": 2.882}, "bond_order": 0.84, "relaxed_force_constant_N_per_m": 85, "ligand's_intrinsic_charge_e": -0.41}], "angles_degrees": {"Si–Y–Si": [116, 117]}, "centre's_charge_e": {"intrinsic": 1.21, "Bader": 1.81}, "dipole_moment_D": 3.13, "highest_filled_level_eV": -6.66, "orbital_gap_eV": 3.88, "zero_point_energy_kJ_per_mol": 178.9, "entropy_at_298_K_J_per_mol_K": 464, "strongest_harmonic_infrared_bands_[cm⁻¹,km/mol]": [[826, 837], [931, 195], [2133, 232], [2145, 177], [2153, 441]], "atoms_Å": "Y 0.000 0.000 0.000; Si -1.477 -1.334 -2.084; H -0.656 -2.252 -2.937; H -2.146 -0.391 -3.036; H -2.590 -2.192 -1.557; Si -0.888 2.659 0.670; H -0.474 3.677 -0.349; H -0.349 3.174 1.971; H -2.376 2.800 0.778; Si 2.846 -0.454 0.055; H 3.463 -0.494 -1.310; H 3.218 -1.768 0.677; H 3.631 0.570 0.817"}}], "notes_on_the_results": {"remarks": ["The dimer is bridged by 4 SiH3."]}, "run_times": ["search over shapes, conformers and spins, with the learned potential OrbMol-v2, 2 runs (13 to 26 atoms): 36 to 221 s each on 4 vCPUs (AMD EPYC).", "PBE0-D3(BJ) relaxations and vibrations, in the DFT code (26 atoms): 1,514 s on 16 vCPUs (AMD EPYC).", "single points in four functionals, with PBE0's charges and bond orders, in the DFT code (26 atoms): 312 s on 16 vCPUs (AMD EPYC).", "PBE0-D3(BJ) relaxations and vibrations, in the DFT code (13 atoms): 261 s on 8 vCPUs (AMD EPYC).", "single points in four functionals, with PBE0's charges and bond orders, in the DFT code (13 atoms): 150 s on 8 vCPUs (AMD EPYC).", "PBE0 single points without and with spin–orbit coupling, in the DFT code (26 atoms): 76 s on 8 vCPUs (AMD EPYC).", "CCSD(T) in a triple-zeta basis, and MP2 in a quadruple-zeta one, in the DFT code (26 atoms): 46 s on one H200.", "PBE0 single points without and with spin–orbit coupling, in the DFT code (13 atoms): 30 s on 4 vCPUs (AMD EPYC).", "CCSD(T) in a triple-zeta basis, and MP2 in a quadruple-zeta one, in the DFT code (13 atoms): 58 s on 16 vCPUs (AMD EPYC)."]}